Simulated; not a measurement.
{"formula": "YAuSi", "space_group": "Pmmm", "property": "Mössbauer parameters", "of": {"nucleus": "197Au"}, "method": {"name": "r²SCAN", "program": "dft", "known_error": "Those of linear gold(I) were 11 to 38% too small, and those of square-planar gold(III) up to 1.9 mm/s off, most of all where the measured one is near zero."}, "notes": ["Spin–orbit coupling is left out, which can move the gradients at and beside Au. In our tests it moved some heavy elements' by next to nothing, and Bi's in Bi₂Se₃ by over half.", "The line was fitted to shifts from −1.47 to +2.45 mm/s, so one outside that range may be further off."], "caution": "The crystal's structure or ground state is in some doubt; see the notes after the results.", "structure": {"cell": {"a": 3.905, "b": 4.253, "c": 7.437}, "sites": [["Y", "1a", 0, 0, 0], ["Y", "1g", 0, 0.5, 0.5], ["Au", "2s", 0.5, 0, 0.3176], ["Si", "2t", 0.5, 0.5, 0.1577]], "relaxed_in": "r²SCAN", "starting_structure": "a calculated one from the Alexandria database"}, "values": {"sites": {"Au": {"isomer_shift_mm_per_s": null, "quadrupole_splitting_mm_per_s": 3.84, "Vzz_1e21_V_per_m2": 36.2, "asymmetry": 0.05, "Vzz_axis": "along a"}}}, "ground_state": {"method": "r²SCAN", "program": "dft", "energy_above_hull_meV_per_atom": 27, "magnetic_order": "none"}, "notes_on_the_results": {"notes": ["The parameters are for atoms at rest. Velocities are for the γ ray of 77.3 keV. The splitting has the sign of eQVzz, for the ground level's tabulated quadrupole moment Q of +547 mb (Stone, IAEA, INDC(NDS)-0833, 2021).", "At Au the isomer shift comes out as +4.55 mm/s.", "By Löwdin's projections in the DFT code, Au's d orbitals hold 9.55 electrons, and dxy + dx²−y² − (dxz + dyz)/2 − dz² is −0.07, with z along the axis of Vzz. These counts move charge from anions to cations, so they compare only between sites with like neighbours, and to about 0.03 electron. A positive imbalance makes Vzz more positive, but uneven p orbitals, which aren't counted, often outweigh it.", "The isomer shift is against a source in Pt, from the density at the nucleus by a straight line that is fitted to the measured shifts of 12 sites. It misses those by nearly a fifth of their range, so the shift isn't given as a value.", "The remaining notes are on the crystal's structure and ground state.", "The crystal lies 27 meV per atom above another structure of this formula, a measured one (COD 1510299) in space group P6_3mc."]}, "run_times": {"this_property": ["r²SCAN single point with electric field gradients (6 atoms, 3,120 k-points): 1.8 min on 4 vCPUs (Intel Xeon).", "r²SCAN single point with electric field gradients on a coarser k-mesh as a check (6 atoms, 1,568 k-points): 55 s on 4 vCPUs (Intel Xeon).", "r²SCAN single point (6 atoms, 720 k-points): 17 s on 4 vCPUs (Intel Xeon).", "Together these used 12 vCPU-minutes."]}}